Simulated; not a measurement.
{"formula": "CaPd2Bi3", "space_group": "Pmc2_1", "property": "orbital make-up of the electronic states", "method": {"name": "r²SCAN+rVV10, with Löwdin's projections of the states", "program": "our DFT code", "known_error": "In our tests on 61 crystals, our DFT code and VASP agreed within 0.05 eV on a centre and 1 point on a share nine times in ten, but another choice of orbitals often changes a share by 10 to 60% of itself, and typically moves a centre by 0.1 eV, or by 0.3 for an early metal's d and 0.7 for a metal's p."}, "notes": ["Our DFT code projects the states on free atoms' orbitals, made orthogonal by Löwdin's method, and our own script averages over energy, so counts and shares are approximate.", "A shell's centre is the mean energy of the middle 80% of its filled states, over all its element's atoms, and its marks are the means around their 10% and 90% points. Its count includes its share of the bonds, so a formally empty shell has one too.", "Energies are from the Fermi level, and states are counted down to −12 eV, or −17 for Bi 6s and Bi 6p. A shell may have gaps between its marks, so its centre is a mean and needn't be a level. Weight in a distant band can pull a mark far out, and the centre too.", "Densities of states are of both spins, and are converged to about 5%, except beside narrow peaks and in dips. Those at the Fermi level are averaged over about 0.1 eV, so beside a steep edge they take in its tail.", "The rest of the states lies in shells that aren't named, such as most elements' outer s, or in no orbital, as between the atoms. Most metals' empty p shells aren't projected on, so their neighbours' counts and shares take in part of that weight.", "The empty d shell of Ca is projected on for the shares, and not for the counts.", "The d shell of Ca is wide enough to take in part of the neighbours' states, so its weight at the Fermi level can be too high.", "These states are calculated without spin–orbit coupling, which would split Bi 6p."], "structure": {"cell": {"a": 4.514, "b": 8.647, "c": 7.414}, "sites": [["Ca", "2a", 0, 0.0644, 0], ["Pd", "2a", 0, 0.3433, 0.2373], ["Pd", "2b", 0.5, 0.1495, 0.713], ["Bi", "2a", 0, 0.3366, 0.6343], ["Bi", "2b", 0.5, 0.1589, 0.3245], ["Bi", "2b", 0.5, 0.3838, 0.9763]], "relaxed_in": "r²SCAN+rVV10", "starting_structure": "a calculated one from the Alexandria database"}, "values": {"filled_shells": {"Pd 4d": {"electrons_per_atom": 9.4, "centre_eV": -3.12, "lower_mark_eV": -4.3, "upper_mark_eV": -1.8}, "Bi 6s": {"electrons_per_atom": 1.8, "centre_eV": -11.0, "lower_mark_eV": -12.4, "upper_mark_eV": -5.2}, "Bi 6p": {"electrons_per_atom": 3.4, "centre_eV": -3.04, "lower_mark_eV": -5.6, "upper_mark_eV": -0.6}}, "states_at_the_fermi_level_per_eV_per_atom": 0.37, "mean_states_per_eV_per_atom_in_ranges_from_the_fermi_level": {"−1.5 to 0 eV": 0.52, "−0.3 to 0 eV": 0.44, "0 to 0.3 eV": 0.34, "0 to 1.5 eV": 0.39}, "shares_at_the_fermi_level_percent": {"Bi 6p": 58, "Pd 4d": 16, "Ca 3d": 12, "Bi 6s": 5, "the rest": 9}, "states_at_the_fermi_level_per_eV_per_atom_of_its_element": {"Ca 3d": 0.26, "Pd 4d": 0.17, "Bi 6s": 0.035, "Bi 6p": 0.43}}, "ground_state": {"method": "r²SCAN+rVV10", "program": "our DFT code", "energy_above_hull_meV_per_atom": 60, "magnetic_order": "none"}, "notes_on_the_results": {"notes": ["Within 1.5 eV of the Fermi level the density of states, per eV and atom and averaged over about 0.1 eV, is highest (0.62) at the lower end of that range. Within 1.5 eV of the Fermi level it is lowest (0.27) at +1.35 eV."]}, "run_times": {"this_property": ["Our DFT code, r²SCAN+rVV10 single point with density of states, 2 runs (12 atoms, 160 k-points, 1,080-point k-mesh for the density of states): 56 to 57 s each on 16 vCPUs (AMD EPYC).", "Of these, the runs added for the analysis of the shells (methods run: r²SCAN+rVV10) used 15 vCPU-minutes.", "Of these, the runs added for the analysis of the Fermi level (methods run: r²SCAN+rVV10) used 15 vCPU-minutes.", "A calculation may also rest on runs that weren't added for it."]}}